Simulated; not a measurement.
{"formula": "SrLaGe2", "space_group": "Pmc2_1", "property": "magnetic ground state among collinear orders", "method": {"name": "r²SCAN", "program": "dft", "known_error": "On metals with no moment on V to Ni or in an f shell in our tests, it told rightly whether a magnet has a net moment or is an antiferromagnet in 4 of 7, gave moments to 7 of 18 that have no magnetic order, and made weak magnets' moments several times too large. Its competing phases and elements may have used any of our builds. Put on one zero, their energies agreed within 0.13 meV per atom in nine of ten, but about one magnetic run in fifty ended in another state."}, "notes": ["The moments are spins alone, and a site's is that within a sphere whose radius is about 0.4 of its atom's shortest bond.", "The polarisation is averaged over about 0.1 eV.", "r²SCAN can give a metal moments that are too large, or that the real one lacks, and can choose the wrong order."], "caution": "Some of these results are doubtful; see the notes after them.", "values": {"magnetic_order": "ferromagnetic", "kind_of_order_is_decided_in_this_method": false, "net_moment_μB_per_formula_unit": 0.74, "magnetisation_T": 0.078, "site_moments_μB": {"Sr": 0.06, "La": 0.16}, "spin_polarisation_at_fermi_level_percent": 16, "list_of_orders": [{"order": "parallel spins", "energy_meV_per_magnetic_atom": 0}, {"order": "another order (0.2 μB on only half of the La)", "energy_meV_per_magnetic_atom": 4.2}, {"order": "no moments", "energy_meV_per_magnetic_atom": 41}]}, "structure": {"cell": {"a": 4.145, "b": 6.155, "c": 8.672}, "sites": [["Sr", "2a", 0, 0.1321, 0], ["La", "2b", 0.5, 0.3602, 0.3632], ["Ge", "2a", 0, 0.3875, 0.6451], ["Ge", "2b", 0.5, 0.1396, 0.7133]], "relaxed_in": "r²SCAN", "starting_structure": "a calculated one from the Alexandria database"}, "ground_state": {"method": "r²SCAN", "program": "dft", "energy_above_hull_meV_per_atom": 60}, "notes_on_the_results": {"notes": ["By their coarse meshes of k-points, the list's energies can be several meV off.", "The magnetic order is undecided, since the lowest states are too close to rank with confidence. One of them has opposed spins and no net moment, and the values are for another.", "No state is clearly lower than this one, of those found from 14 collinear starts. The list's distances and energies, per La, are from rougher runs with fewer k-points, on the structure relaxed from parallel spins. With the full k-points, and relaxed only where that promised a gain, the best other state lies 3.3 meV per La higher. Most of the moment lies outside the spheres of the atoms that count as magnetic, so these energies aren't couplings between those atoms' spins. One rougher run, whose opposed spins are slight within the atomic spheres, ended 3.4 meV per La above parallel spins, and isn't counted among the other states."]}}